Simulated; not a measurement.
{"formula": "C10H14MnN8O2", "space_group": "P-1", "property": "electric field gradients and quadrupole couplings", "method": {"name": "r²SCAN+rVV10", "program": "dft", "known_error": "In our tests on 74 crystals, none a known magnet or with a U, 83 quadrupole couplings lay typically 10% from the measured ones, but small ones can be far off, and in four salts with nearly degenerate d orbitals Fe's Mössbauer splittings were mostly 1.6 to 3 times too large."}, "notes": ["The gradients are for atoms at rest. Vzz is the tensor's principal value of largest size. A coupling is the size of eQVzz/h, for the isotope's tabulated quadrupole moment Q (Stone, IAEA, INDC(NDS)-0833, 2021). A site's number counts its element's sites in the structure's order.", "The gradients are those of the magnetic state, whose order, uneven filling of the orbitals or slight distortion can give a site a gradient or an asymmetry that the structure's symmetry forbids. Where it makes a site's atoms differ, the largest is given. An NQR line leaves out the hyperfine field of that order, which would split it.", "Our tests had no ²H, and no ¹⁴N in a molecule. Where water or a CH₃, NH₃ or NH₄ group turns, a measured coupling is an average, and can be far smaller.", "The remaining notes are on the crystal's structure and ground state.", "Without a U, the gap in r²SCAN+rVV10 of a compound with moments on an open d shell can be several times too narrow.", "r²SCAN+rVV10 can choose the wrong magnetic order, or give one to a crystal that really has none."], "caution": "Some of these results are doubtful; see the notes after them.", "values": {"sites": {"Mn": {"Vzz_1e21_V_per_m2": -1.65, "asymmetry": 0.58, "Vzz_axis": "towards a neighbouring N", "isotope": "55Mn", "quadrupole_coupling_size_MHz": 13.1, "highest_NQR_line_MHz": 3.72}, "C1": {"Vzz_1e21_V_per_m2": 3.41, "asymmetry": 0.21}, "C2": {"Vzz_1e21_V_per_m2": -2.74, "asymmetry": 0.17}, "C3": {"Vzz_1e21_V_per_m2": -2.8, "asymmetry": 0.22}, "C4": {"Vzz_1e21_V_per_m2": 3.23, "asymmetry": 0.15}, "C5": {"Vzz_1e21_V_per_m2": 3.55, "asymmetry": 0.63}, "O": {"Vzz_1e21_V_per_m2": -12.0, "asymmetry": 0.69, "isotope": "17O", "quadrupole_coupling_size_MHz": 7.45, "highest_NQR_line_MHz": 2.08}, "N1": {"Vzz_1e21_V_per_m2": -2.77, "asymmetry": 0.89, "isotope": "14N", "quadrupole_coupling_size_MHz": 1.37, "highest_NQR_line_MHz": 1.33}, "N2": {"Vzz_1e21_V_per_m2": -2.97, "asymmetry": 0.75, "isotope": "14N", "quadrupole_coupling_size_MHz": 1.47, "highest_NQR_line_MHz": 1.38}, "N3": {"Vzz_1e21_V_per_m2": 7.89, "asymmetry": 0.39, "isotope": "14N", "quadrupole_coupling_size_MHz": 3.9, "highest_NQR_line_MHz": 3.31}, "N4": {"Vzz_1e21_V_per_m2": -7.25, "asymmetry": 0.1, "isotope": "14N", "quadrupole_coupling_size_MHz": 3.58, "highest_NQR_line_MHz": 2.77}, "H1": {"Vzz_1e21_V_per_m2": 2.74, "asymmetry": 0.08, "isotope": "2H", "quadrupole_coupling_size_MHz": 0.19, "highest_NQR_line_MHz": 0.146}, "H2": {"Vzz_1e21_V_per_m2": 2.67, "asymmetry": 0.07, "isotope": "2H", "quadrupole_coupling_size_MHz": 0.185, "highest_NQR_line_MHz": 0.142}, "H3": {"Vzz_1e21_V_per_m2": 2.71, "asymmetry": 0.08, "isotope": "2H", "quadrupole_coupling_size_MHz": 0.187, "highest_NQR_line_MHz": 0.144}, "H4": {"Vzz_1e21_V_per_m2": 2.68, "asymmetry": 0.07, "isotope": "2H", "quadrupole_coupling_size_MHz": 0.185, "highest_NQR_line_MHz": 0.142}, "H5": {"Vzz_1e21_V_per_m2": 2.79, "asymmetry": 0.05, "isotope": "2H", "quadrupole_coupling_size_MHz": 0.193, "highest_NQR_line_MHz": 0.147}, "H6": {"Vzz_1e21_V_per_m2": 2.69, "asymmetry": 0.08, "isotope": "2H", "quadrupole_coupling_size_MHz": 0.186, "highest_NQR_line_MHz": 0.143}, "H7": {"Vzz_1e21_V_per_m2": 2.49, "asymmetry": 0.08, "isotope": "2H", "quadrupole_coupling_size_MHz": 0.172, "highest_NQR_line_MHz": 0.133}}}, "structure": {"cell": {"a": 6.258, "b": 7.392, "c": 8.09, "alpha": 99.92, "beta": 104.8, "gamma": 103.12}, "sites": [["Mn", "1a", 0, 0, 0], ["C", "2i", 0.1485, 0.8062, 0.535], ["C", "2i", 0.2075, 0.634, 0.9068], ["C", "2i", 0.2476, 0.3314, 0.871], ["C", "2i", 0.423, 0.6853, 0.4059], ["C", "2i", 0.453, 0.1246, 0.2914], ["O", "2i", 0.2485, 0.1277, 0.2636], ["N", "2i", 0.1607, 0.771, 0.964], ["N", "2i", 0.2365, 0.1774, 0.8934], ["N", "2i", 0.2684, 0.4946, 0.8317], ["N", "2i", 0.3816, 0.7931, 0.5564], ["H", "2i", 0.0295, 0.6635, 0.5077], ["H", "2i", 0.0955, 0.8698, 0.4245], ["H", "2i", 0.1421, 0.8947, 0.6546], ["H", "2i", 0.3233, 0.5347, 0.3735], ["H", "2i", 0.3945, 0.3044, 0.5627], ["H", "2i", 0.3696, 0.7431, 0.2914], ["H", "2i", 0.5103, 0.0497, 0.1891]], "relaxed_in": "r²SCAN+rVV10", "starting_structure": "a measured one from the Crystallography Open Database"}, "ground_state": {"method": "r²SCAN+rVV10", "program": "dft", "energy_above_hull_meV_per_atom": 222, "magnetic_order": "antiferromagnetic"}, "notes_on_the_results": {"notes": ["By Löwdin's projections, Mn's d orbitals hold 5.20 electrons, and dxy + dx²−y² − (dxz + dyz)/2 − dz² is −0.01, with z along the axis of Vzz. These counts move charge from anions to cations, so they compare only between sites with like neighbours, and to about 0.03 electron. A positive imbalance makes Vzz more positive, but uneven p orbitals, which aren't counted, often outweigh it.", "Where the asymmetry is near 1, Vzz's sign and axis say little.", "The remaining notes are on the crystal's structure and ground state.", "Its volume ends 7% smaller than in the measured structure from which it began. The calculation leaves out thermal and zero-point expansion."]}, "run_times": {"this_property": ["r²SCAN+rVV10 single point with electric field gradients (70 atoms, 72 k-points, spin-polarised): 1.8 min on 16 vCPUs (AMD EPYC).", "r²SCAN+rVV10 single point (70 atoms, 72 k-points, spin-polarised): 2.4 min on 16 vCPUs (AMD EPYC).", "Together these used 66 vCPU-minutes."]}}